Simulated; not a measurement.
{"formula": "Ba4Mn3TiO12", "space_group": "R-3m", "property": "magnetic ground state among collinear orders", "method": {"name": "r²SCAN+U (U = 1.7 eV on Mn and 1.4 eV on Ti)", "program": "dft", "known_error": "On oxides and halides with a U in our tests, it told rightly whether a magnet has a net moment or is an antiferromagnet in 158 of 184, missed measured ordered moments by 0.3 μB on average, and gave an order to 10 of 11 that really have none. Its competing phases and elements may have used one too. Put on one zero, their energies agreed within 0.13 meV per atom in nine of ten, but about one magnetic run in fifty ended in another state."}, "notes": ["The moments are spins alone, and a site's is that within a sphere whose radius is about 0.4 of its atom's shortest bond.", "A label such as Mn1 counts that element's sites, in the structure's order.", "In our tests on oxides, the gap in r²SCAN with a U missed measured ones by 0.5 eV on average, and was about as often too wide as too narrow."], "caution": "Some of these results are doubtful; see the notes after them.", "structure": {"cell": {"a": 5.667, "c": 27.799}, "sites": [["Ba", "6c", 0, 0, 0.2125], ["Ba", "6c", 0, 0, 0.3729], ["Mn", "3a", 0, 0, 0], ["Mn", "6c", 0, 0, 0.0901], ["Ti", "3b", 0, 0, 0.5], ["O", "18h", 0.1471, 0.8529, 0.956], ["O", "18h", 0.1662, 0.8338, 0.1263]], "relaxed_in": "r²SCAN+U (U = 1.7 eV on Mn and 1.4 eV on Ti)", "starting_structure": "a guess, made by putting other elements into another crystal's structure, and relaxing or resizing it with learned potentials"}, "values": {"magnetic_order": "antiferromagnetic", "kind_of_order_is_decided_in_this_method": true, "net_moment_μB_per_formula_unit": 0.0, "site_moments_μB": {"Mn1": [2.53, -2.53], "Mn2": [2.59, -2.59], "O1": [0.03, -0.03]}, "list_of_orders": [{"order": "the ground state's order (spins opposed in all of the Mn1–Mn2 pairs at 2.52 Å and all of the Mn2–Mn2 pairs at 5.35 Å)", "energy_meV_per_magnetic_atom": -29}, {"order": "spins opposed in all of the Mn1–Mn2 pairs at 2.52 Å and 2/3 of the Mn2–Mn2 pairs at 5.35 Å", "energy_meV_per_magnetic_atom": -28}, {"order": "spins opposed in all of the Mn1–Mn2 pairs at 2.52 Å and 1/3 of the Mn2–Mn2 pairs at 5.35 Å", "energy_meV_per_magnetic_atom": -26}, {"order": "parallel spins", "energy_meV_per_magnetic_atom": 0}]}, "ground_state": {"method": "r²SCAN+U", "program": "dft", "energy_above_hull_meV_per_atom": 0}, "notes_on_the_results": {"notes": ["By their coarse meshes of k-points, the list's energies can be several meV off.", "Spins are opposed in all of the Mn1–Mn2 pairs at 2.50 Å. The spins form alternating (001) layers, 2.5 to 4.3 Å apart.", "This is the lowest state found from 12 collinear starts. The list's distances and energies, per Mn, are from rougher runs with fewer k-points, on the structure relaxed from parallel spins. With the two compared states relaxed and with the full k-points, this state lies 31 meV per Mn below parallel spins. The list leaves out further states, from −20 up."]}}